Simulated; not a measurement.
{"formula": "SrCaCu2O4", "space_group": "I4/mmm", "property": "electric field gradients and quadrupole couplings", "method": {"name": "r²SCAN+U (U = 3 eV on Cu)", "program": "dft", "known_error": "In our tests on 74 crystals, none a known magnet or with a U, 83 quadrupole couplings lay typically 10% from the measured ones, but small ones can be far off, and in four salts with nearly degenerate d orbitals Fe's Mössbauer splittings were mostly 1.6 to 3 times too large."}, "notes": ["The gradients are for atoms at rest. Vzz is the tensor's principal value of largest size. A coupling is the size of eQVzz/h, for the isotope's tabulated quadrupole moment Q (Stone, IAEA, INDC(NDS)-0833, 2021).", "The gradients are those of the magnetic state, whose order, uneven filling of the orbitals or slight distortion can give a site a gradient or an asymmetry that the structure's symmetry forbids. Where it makes a site's atoms differ, the largest is given. An NQR line leaves out the hyperfine field of that order, which would split it.", "The remaining notes are on the crystal's structure and ground state.", "In our tests on ten oxides and oxychlorides of divalent Cu, the gap in r²SCAN with a U missed measured ones by 0.4 eV on average, and was from 1.0 too narrow to 0.4 too wide.", "r²SCAN+U can choose the wrong magnetic order, or give one to a crystal that really has none."], "caution": "The crystal's structure or ground state is in some doubt; see the notes after the results.", "structure": {"cell": {"a": 5.501, "c": 6.604}, "sites": [["Sr", "2a", 0, 0, 0], ["Ca", "2b", 0, 0, 0.5], ["Cu", "4d", 0, 0.5, 0.25], ["O", "8f", 0.25, 0.25, 0.25]], "relaxed_in": "r²SCAN+U (U = 3 eV on Cu)", "starting_structure": "a calculated one from the Alexandria database"}, "values": {"sites": {"Sr": {"Vzz_1e21_V_per_m2": -5.03, "asymmetry": 0.0, "isotope": "87Sr", "quadrupole_coupling_size_MHz": 37.1, "highest_NQR_line_MHz": 6.19}, "Ca": {"Vzz_1e21_V_per_m2": -1.51, "asymmetry": 0.0, "isotope": "43Ca", "quadrupole_coupling_size_MHz": 1.49, "highest_NQR_line_MHz": 0.318}, "Cu": {"Vzz_1e21_V_per_m2": -2.95, "asymmetry": 0.0, "Vzz_axis": "along c", "isotope": "63Cu", "quadrupole_coupling_size_MHz": 15.7, "highest_NQR_line_MHz": 7.83}, "O": {"Vzz_1e21_V_per_m2": 12.0, "asymmetry": 0.52, "isotope": "17O", "quadrupole_coupling_size_MHz": 7.43, "highest_NQR_line_MHz": 2.13}}}, "ground_state": {"method": "r²SCAN+U", "program": "dft", "energy_above_hull_meV_per_atom": 29, "magnetic_order": "antiferromagnetic"}, "notes_on_the_results": {"notes": ["By Löwdin's projections, Cu's d orbitals hold 9.35 electrons, and dxy + dx²−y² − (dxz + dyz)/2 − dz² is −0.50, with z along the axis of Vzz. These counts move charge from anions to cations, so they compare only between sites with like neighbours, and to about 0.03 electron. A positive imbalance makes Vzz more positive, but uneven p orbitals, which aren't counted, often outweigh it.", "The remaining notes are on the crystal's structure and ground state.", "In rougher runs, whose k-points may differ, another magnetic order has nearly the lowest one's energy, and a gap in r²SCAN+U that is about 0.4 eV narrower.", "The electrons with a U may settle in several states, and this is the lowest that a search found in this cell."]}, "run_times": {"this_property": ["r²SCAN+U single point with electric field gradients (8 atoms, 384 k-points, spin-polarised): 41 s on 4 vCPUs (AMD EPYC).", "r²SCAN+U single point (8 atoms, 384 k-points, spin-polarised): 49 s on 4 vCPUs (AMD EPYC).", "Together these used 6.0 vCPU-minutes."]}}